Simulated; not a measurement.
{"formula": "Cs2NaSe2", "space_group": "C2/m", "property": "refractive index and optical absorption", "method": {"name": "r²SCAN+rVV10 by independent particles, moved to HSE06's gap, without excitons, local fields, phonons or spin–orbit coupling", "program": "dft", "known_error": "In our tests on 54 crystals with direct gaps over 1.2 eV, it missed the refractive index measured below the gap by 3% on average, while Abbe numbers were about a quarter too high, and absorption near the edge was often only half the measured."}, "notes": ["Local fields, which are strong in a molecule or a molecular ion, would lower the index most along its bonds, and can halve the birefringence.", "The onsets share the error of HSE06's gap. In our tests on 150 semiconductors to which it gave 1 to 4 eV, HSE06 missed the measured gap by 0.3 eV on average, and was up to about 1 eV too narrow in ionic ones.", "Coordinates of k are in the reciprocal axes of the conventional cell.", "The remaining notes are on the crystal's structure and ground state.", "The gap in r²SCAN+rVV10 is typically 20 to 30% too narrow, by our tests."], "structure": {"cell": {"a": 13.638, "b": 4.964, "c": 11.815, "beta": 113.86}, "sites": [["Cs", "4i", -0.0035, 0, 0.1575], ["Cs", "4i", 0.184, 0, 0.5878], ["Na", "4i", 0.2753, 0, 0.1115], ["Se", "4i", 0.3273, 0, 0.8997], ["Se", "4i", 0.4962, 0, 0.6003]], "relaxed_in": "r²SCAN+rVV10", "starting_structure": "a calculated one from the Alexandria database"}, "values": {"refractive_index_at_long_wavelengths": 2.0, "electronic_permittivity": 4.0, "refractive_index_at_589_nm": 2.23, "refractive_index_at_589_nm_by_polarisation": {"along b": 2.08, "at 49° from a": 2.15, "at 25° from c": 2.43}, "birefringence_at_long_wavelengths": 0.158, "birefringence_at_589_nm": 0.353, "abbe_number": null, "onset_of_direct_absorption_at_1_per_μm_eV": 2.14, "onset_above_band_gap_eV": 0.01, "onset_of_direct_absorption_at_10_per_μm_eV": 3.91, "direct_absorption_at_589_nm_per_μm": 0, "efficiency_of_an_ideal_solar_cell_0.5_μm_thick_by_direct_absorption_percent": 19.2}, "ground_state": {"method": "r²SCAN+rVV10", "program": "dft", "energy_above_hull_meV_per_atom": 69, "magnetic_order": "none"}, "notes_on_the_results": {"notes": ["Every transition is moved up by 0.62 eV, which makes the least direct gap 2.13 eV, as in HSE06. That is also its band gap.", "The transition across r²SCAN+rVV10's least direct gap, at the zone-boundary point k = (0, 0, 0.5), is weak: its Kane energy 2|p|²/m is 0.56 eV, as a mean over polarisations. The first transition at that point whose mean Kane energy is 1 eV or more lies 2.29 eV higher.", "Some polarisation reaches 1 per μm at 2.13 eV, and at 2.52 eV all of them do, a spread of 0.40 eV. The first polarisation lies at 17° from a and the last at 51° from a, 69° apart.", "Up to 9 eV, the mean ε₂, smoothed by 0.1 eV, has peaks of 1.1 at 2.7 eV and 12 at 6.2 eV.", "The mean index rises by 0.1594 from 656 to 486 nm, for an Abbe number of 7.7, which doesn't count, since the crystal absorbs at or near those wavelengths.", "Sunlight (AM1.5G) offers 12.0 mA/cm² above the band gap of 2.13 eV, of which a film 500 nm thick on a mirror, with no reflection at its front, absorbs 11.4. With only the radiative loss of a perfect absorber with that gap, a film's efficiency would be 19.2%."]}, "run_times": {"this_property": ["HSE06 single point with band energies (10 atoms, 30 k-points, bands at 4 k-points): 29 s on 16 vCPUs (Intel Xeon).", "r²SCAN+rVV10 single point with independent-particle optics (10 atoms, 48 k-points, 12-point k-mesh for the optics, 122 bands, k·p interpolation between the k-points): 82 s on 4 vCPUs (Intel Xeon).", "r²SCAN+rVV10 single point with independent-particle optics (10 atoms, 48 k-points, 1 k-point for the optics, 22 empty bands): 44 s on 4 vCPUs (Intel Xeon).", "Together these used 16 vCPU-minutes."]}}